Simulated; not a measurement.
{"formula": "Sc2ZnGa3", "space_group": "Fmmm", "property": "orbital make-up of the electronic states", "method": {"name": "r²SCAN, with Löwdin's projections of the states", "program": "our DFT code", "known_error": "In our tests on 61 crystals, our DFT code and VASP agreed within 0.05 eV on a centre and 1 point on a share nine times in ten, but another choice of orbitals often changes a share by 10 to 60% of itself, and typically moves a centre by 0.1 eV, or by 0.3 for an early metal's d and 0.7 for a metal's p."}, "notes": ["Our DFT code projects the states on free atoms' orbitals, made orthogonal by Löwdin's method, and our own script averages over energy, so counts and shares are approximate.", "A shell's centre is the mean energy of the middle 80% of its filled states, over all its element's atoms, and its marks are the means around their 10% and 90% points. Its count includes its share of the bonds, so a formally empty shell has one too.", "In our tests against measurement (in arXiv:1505.05245 and arXiv:2007.11150), r²SCAN put the d states of Zn and Cd 1.6 to 3.2 eV too high.", "Energies are from the Fermi level, and states are counted down to −17 eV. A shell may have gaps between its marks, so its centre is a mean and needn't be a level. Weight in a distant band can pull a mark far out, and the centre too.", "Densities of states are of both spins, and are converged to about 5%, except beside narrow peaks and in dips. Those at the Fermi level are averaged over about 0.1 eV, so beside a steep edge they take in its tail.", "The rest of the states lies in shells that aren't named, such as most elements' outer s, or in no orbital, as between the atoms. Most metals' empty p shells aren't projected on, so their neighbours' counts and shares take in part of that weight.", "The d shell of Sc is wide enough to take in part of the neighbours' states, so its weight in the filled states and at the Fermi level can be too high."], "caution": "The crystal's structure or ground state is in some doubt; see the notes after the results.", "values": {"filled_shells": {"Sc 3d": {"electrons_per_atom": 2.0, "centre_eV": -1.81, "lower_mark_eV": -6.1, "upper_mark_eV": -0.2}, "Zn 3d": {"electrons_per_atom": 9.9, "centre_eV": -7.76, "lower_mark_eV": -8.1, "upper_mark_eV": -7.4}, "Ga 4s": {"electrons_per_atom": 1.1, "centre_eV": -7.22, "lower_mark_eV": -9.7, "upper_mark_eV": -3.2}, "Ga 4p": {"electrons_per_atom": 2.6, "centre_eV": -3.25, "lower_mark_eV": -7.6, "upper_mark_eV": -0.9}}, "states_at_the_fermi_level_per_eV_per_atom": 0.44, "mean_states_per_eV_per_atom_in_ranges_from_the_fermi_level": {"−1.5 to 0 eV": 0.43, "−0.3 to 0 eV": 0.51, "0 to 0.3 eV": 0.4, "0 to 1.5 eV": 0.38}, "shares_at_the_fermi_level_percent": {"Sc 3d": 65, "Ga 4p": 24, "Ga 4s": 2, "Zn 3d": 1, "the rest": 8}, "states_at_the_fermi_level_per_eV_per_atom_of_its_element": {"Sc 3d": 0.87, "Zn 3d": 0.017, "Ga 4s": 0.017, "Ga 4p": 0.21}}, "structure": {"cell": {"a": 6.606, "b": 8.536, "c": 14.782}, "sites": [["Sc", "8f", 0.25, 0.25, 0.25], ["Sc", "8g", 0.2497, 0, 0], ["Zn", "8i", 0, 0, 0.3333], ["Ga", "8i", 0, 0, 0.1679], ["Ga", "16m", 0, 0.2484, 0.416]], "relaxed_in": "r²SCAN", "starting_structure": "a calculated one from the Alexandria database"}, "ground_state": {"method": "r²SCAN", "program": "our DFT code", "energy_above_hull_meV_per_atom": 10, "magnetic_order": "none"}, "notes_on_the_results": {"notes": ["Within 1.5 eV of the Fermi level the density of states, per eV and atom and averaged over about 0.1 eV, is highest (0.65) at the upper end of that range. Within 1.5 eV of the Fermi level it is lowest (0.32) at +0.95 eV.", "The remaining notes are on the crystal's structure and ground state.", "Another structure of this formula, one built by analogy with a form of Lu₂CuGa₃, in space group P3m1, lies 9 meV per atom below the crystal."]}, "run_times": {"this_property": ["Our DFT code, r²SCAN single point with density of states (12 atoms, 7×7×7 k-mesh, 13×13×13 k-mesh for the density of states): 39 s on 16 vCPUs (AMD EPYC)."]}}